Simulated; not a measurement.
{"formula": "InGaCrF6", "space_group": "C2", "property": "infrared spectrum", "method": {"name": "r²SCAN+U (U = 1 eV on Cr), from the harmonic vibrations at Γ and the Born charges, with those charges from Berry phases, and with the electronic permittivity in HSE06", "program": "dft", "known_error": "In our tests of r²SCAN on 200 measured infrared and Raman lines of 41 crystals, half of the frequencies were within 1.6% and nine in ten within 7%, soft ones worst, but no intensity was compared with a measurement; none of those tests was on a magnet."}, "notes": ["In our tests HSE06's electronic permittivity was 5% below the measured one in MnO, and 7 to 25% below PBEsol+U's in four oxides.", "By symmetry, the optical modes are 11A + 13B, seen in both Raman and infrared spectra.", "Only a few kinds of bond are examined in naming a mode's motion, so it may also stretch others.", "The lines are at their harmonic, transverse frequencies. Stability away from Γ wasn't calculated. Intensities are areas, averaged over directions and for a mole of the formula as it's written. A relative one has the largest as 100. Brackets give the direction of the field that is absorbed. Only the main shares of the kinetic energy are given.", "The remaining notes are on the crystal's structure and ground state.", "In our tests on five chlorides and bromides, the gap in r²SCAN with a U was up to 1.5 eV too narrow. We have tested no fluoride, whose gap may be several eV too narrow.", "r²SCAN+U can choose the wrong magnetic order, or give one to a crystal that really has none."], "caution": "The crystal's structure or ground state is in some doubt; see the notes after the results.", "structure": {"cell": {"a": 5.627, "b": 9.039, "c": 5.871, "beta": 91.45}, "sites": [["In", "2a", 0, 0, 0], ["Ga", "2b", 0, 0.3231, 0.5], ["Cr", "2b", 0, 0.6612, 0.5], ["F", "4c", 0.1215, 0.4872, 0.679], ["F", "4c", 0.1396, 0.1883, 0.7028], ["F", "4c", 0.2057, 0.8135, 0.6584]], "relaxed_in": "r²SCAN+U (U = 1 eV on Cr)", "starting_structure": "a calculated one from the Alexandria database"}, "values": {"infrared_active_lines": 24, "strongest_line_cm-1": 439, "its_intensity_km_per_mol": 440, "total_intensity_km_per_mol": 2238, "highest_polar_longitudinal_frequency_cm-1": 550, "lines": [{"frequency_cm-1": 56, "symmetry": "B (⊥ b)", "relative_intensity": 9, "raman_active": true, "kinetic_energy": "In 67%, F 18%"}, {"frequency_cm-1": 63, "symmetry": "B (⊥ b)", "relative_intensity": 23, "raman_active": true, "kinetic_energy": "In 65%, F 25%"}, {"frequency_cm-1": 63, "symmetry": "A (∥ b)", "relative_intensity": 8, "raman_active": true, "kinetic_energy": "In 66%, F 19%"}, {"frequency_cm-1": 88, "symmetry": "B (⊥ b)", "relative_intensity": 1, "raman_active": true, "kinetic_energy": "F 74%, Cr 21%"}, {"frequency_cm-1": 117, "symmetry": "B (⊥ b)", "relative_intensity": 9, "raman_active": true, "kinetic_energy": "F 95%"}, {"frequency_cm-1": 126, "symmetry": "A (∥ b)", "relative_intensity": 0, "raman_active": true, "kinetic_energy": "F 99%"}, {"frequency_cm-1": 139, "symmetry": "B (⊥ b)", "relative_intensity": 16, "raman_active": true, "kinetic_energy": "Cr 55%, F 26%, Ga 19%"}, {"frequency_cm-1": 171, "symmetry": "A (∥ b)", "relative_intensity": 0, "raman_active": true, "kinetic_energy": "F 97%"}, {"frequency_cm-1": 187, "symmetry": "A (∥ b)", "relative_intensity": 7, "raman_active": true, "kinetic_energy": "F 96%"}, {"frequency_cm-1": 209, "symmetry": "B (⊥ b)", "relative_intensity": 19, "raman_active": true, "kinetic_energy": "F 80%"}, {"frequency_cm-1": 235, "symmetry": "B (⊥ b)", "relative_intensity": 17, "raman_active": true, "kinetic_energy": "F 56%, Cr 23%, Ga 20%"}, {"frequency_cm-1": 254, "symmetry": "A (∥ b)", "relative_intensity": 21, "raman_active": true, "kinetic_energy": "F 86%"}, {"frequency_cm-1": 266, "symmetry": "A (∥ b)", "relative_intensity": 0, "raman_active": true, "kinetic_energy": "F 36%, Ga 32%, Cr 32%"}, {"frequency_cm-1": 275, "symmetry": "B (⊥ b)", "relative_intensity": 33, "raman_active": true, "kinetic_energy": "F 51%, Ga 40%"}, {"frequency_cm-1": 317, "symmetry": "B (⊥ b)", "relative_intensity": 8, "raman_active": true, "kinetic_energy": "F 98%", "motion": "stretches Ga–F"}, {"frequency_cm-1": 328, "symmetry": "B (⊥ b)", "relative_intensity": 0, "raman_active": true, "kinetic_energy": "F 100%"}, {"frequency_cm-1": 340, "symmetry": "A (∥ b)", "relative_intensity": 4, "raman_active": true, "kinetic_energy": "F 97%", "motion": "stretches Ga–F"}, {"frequency_cm-1": 410, "symmetry": "A (∥ b)", "relative_intensity": 76, "raman_active": true, "kinetic_energy": "F 74%, Cr 23%"}, {"frequency_cm-1": 425, "symmetry": "B (⊥ b)", "relative_intensity": 56, "raman_active": true, "kinetic_energy": "F 78%, Ga 22%", "motion": "stretches Ga–F"}, {"frequency_cm-1": 438, "symmetry": "A (∥ b)", "relative_intensity": 51, "raman_active": true, "kinetic_energy": "F 89%"}, {"frequency_cm-1": 439, "symmetry": "B (⊥ b)", "relative_intensity": 100, "raman_active": true, "kinetic_energy": "F 56%, Cr 35%"}, {"frequency_cm-1": 474, "symmetry": "A (∥ b)", "relative_intensity": 1, "raman_active": true, "kinetic_energy": "F 82%", "motion": "stretches Ga–F"}, {"frequency_cm-1": 482, "symmetry": "B (⊥ b)", "relative_intensity": 33, "raman_active": true, "kinetic_energy": "F 77%, Ga 22%", "motion": "stretches Ga–F"}, {"frequency_cm-1": 519, "symmetry": "A (∥ b)", "relative_intensity": 15, "raman_active": true, "kinetic_energy": "F 94%", "motion": "stretches Ga–F"}]}, "ground_state": {"method": "r²SCAN+U", "program": "dft", "energy_above_hull_meV_per_atom": 84, "magnetic_order": "ferromagnetic", "kind_of_order_is_decided_in_this_method": false}, "notes_on_the_results": {"notes": ["The Born charges, as means over directions and each element's atoms, are 1.74 for In, 3.13 for Ga, 2.19 for Cr and −1.18 for F. A line's dipole needn't follow from the mean Born charges, since their principal values run from 1.36 to 2.31 for In, from 1.73 to 2.50 for Cr and from −1.92 to −0.58 for F.", "The remaining notes are on the crystal's structure and ground state.", "The magnetic order is undecided, since the lowest states are too close to rank with confidence.", "The gap depends on the order: in r²SCAN+U and on the same k-points, another state, with opposed spins and no net moment, has a gap that is 0.11 eV wider."]}, "run_times": {"this_property": ["r²SCAN+U finite-difference Γ-point phonons with their ground state (9 atoms, 90 k-points, spin-polarised): 2.4 min on 16 vCPUs (Intel Xeon).", "r²SCAN+U single point with Berry-phase polarisation, 7 runs (9 atoms, 180 k-points, spin-polarised): 18 to 51 s each on 4 vCPUs, summing to 3.3 min.", "r²SCAN+U single point with Berry-phase polarisation, 24 runs (9 atoms, 180 k-points, spin-polarised): 10 to 31 s each on 16 vCPUs, summing to 7.2 min.", "HSE06 single point (9 atoms, 32 k-points, spin-polarised): 59 s on 16 vCPUs (Intel Xeon).", "HSE06 DFPT permittivity and Born charges with their ground state (9 atoms, 32 k-points, further k-points of its own for the field's response, spin-polarised): 2.3 min on 16 vCPUs (AMD EPYC).", "Together these used 3.7 vCPU-hours."]}}